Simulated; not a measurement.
{"formula": "AgOs2F12", "space_group": "P-1", "property": "one free layer's structure and bands, and the energy to peel it off the crystal", "method": {"name": "r²SCAN+rVV10", "program": "dft", "known_error": "Layers with moments or a Hubbard U are all but untested against measurement, and in our tests of r²SCAN+rVV10 on others its exfoliation energies lay within the wide scatter of measurements for three crystals and 35% under the one measurement for a fourth, and of gapless layers only graphene has been compared, whose work function it put 0.3 eV too low."}, "notes": ["The layer's values leave out spin–orbit coupling.", "The free layer keeps the order of spins that it has within the crystal, and no other was tried.", "Without a Hubbard U, r²SCAN can turn an insulating oxide or halide with moments into a metal, so the real layer may have a gap.", "The shortest contact between the crystal's layers is F–F.", "The layer was relaxed with about 14 Å of vacuum between its images, keeping its symmetry, and wasn't tested for distortions or unstable vibrations. Its cell is converged to about 0.3% by its stress, with any steps made between relaxations in fixed cells.", "The space group and the ground state are the bulk crystal's, as are the sizes of the errors in the later notes, though their warnings about the method hold for the layer too.", "The remaining notes are on the crystal's structure and ground state.", "Without a U, r²SCAN+rVV10 can turn an insulating oxide or halide with moments into a metal.", "The magnetic orders were compared without spin–orbit coupling, which is strong on Os, and can change which is lowest.", "r²SCAN+rVV10 can give a metal moments that are too large, or that the real one lacks, and can choose the wrong order."], "caution": "The crystal's structure or ground state is in some doubt; see the notes after the results.", "structure": {"free_layer": {"layer_group_in_its_standard_setting": "p-1", "cell": {"a": 4.976, "b": 5.488, "gamma": 114.78}, "columns": ["element", "x", "y", "height_Å", "moment_within_its_sphere_μB"], "atoms": [["Ag", 0.0, 0.0, 0.0, -0.26], ["Os", 0.6977, 0.398, -2.222, 1.19], ["Os", 0.3023, 0.602, 2.222, 1.19], ["F", 0.6231, 0.5454, -3.748, 0.16], ["F", 0.7337, 0.1232, -3.143, 0.14], ["F", 0.1005, 0.6127, -2.32, 0.13], ["F", 0.2879, 0.1852, -2.0, 0.1], ["F", 0.6523, 0.67, -1.181, 0.03], ["F", 0.7576, 0.2517, -0.563, 0.04], ["F", 0.2424, 0.7483, 0.563, 0.04], ["F", 0.3477, 0.33, 1.181, 0.03], ["F", 0.7121, 0.8148, 2.0, 0.1], ["F", 0.8995, 0.3873, 2.32, 0.13], ["F", 0.2663, 0.8768, 3.143, 0.14], ["F", 0.3769, 0.4546, 3.748, 0.16]], "relaxed_in": "r²SCAN+rVV10"}, "bulk_crystal": {"cell": {"a": 4.98, "b": 5.443, "c": 8.67, "alpha": 75.9, "beta": 89.96, "gamma": 65.58}, "sites": [["Ag", "1a", 0, 0, 0], ["Os", "2i", 0.2499, 0.5209, 0.7335], ["F", "2i", 0.1542, 0.2598, 0.2816], ["F", "2i", 0.1961, 0.2878, 0.6267], ["F", "2i", 0.2283, 0.2862, 0.9333], ["F", "2i", 0.2909, 0.7506, 0.5497], ["F", "2i", 0.3173, 0.7422, 0.8556], ["F", "2i", 0.3358, 0.7028, 0.2359]], "relaxed_in": "r²SCAN+rVV10", "starting_structure": "a guess, made by putting other elements into another crystal's structure, and relaxing or resizing it with learned potentials"}}, "values": {"exfoliation_energy_meV_per_Å2": 15.9, "exfoliation_energy_meV_per_atom": 26, "layer_band_gap_eV": 0.0, "layer_gap_of_one_spin_eV": 2.59, "layer_work_function_eV": 8.31, "layer_magnetic_order": "ferrimagnetic", "layer_net_moment_μB_per_formula_unit": 5.0, "layer_thickness_between_outermost_nuclei_Å": 7.5, "layer_strain_when_freed_percent": {"least": -0.4, "greatest": 0.8}, "layer_spacing_in_the_crystal_Å": 8.35, "shortest_contact_between_layers_Å": 2.79}, "ground_state": {"method": "r²SCAN+rVV10", "program": "dft", "energy_above_hull_meV_per_atom": 0, "magnetic_order": "ferrimagnetic", "kind_of_order_is_decided_in_this_method": false}, "notes_on_the_results": {"notes": ["The layer's bands touch or nearly do, so in this method any gap is under 0.05 eV.", "Those are one spin's bands, and the other spin has a gap.", "The remaining notes are on the crystal's structure and ground state.", "The magnetic order is undecided, since the lowest states are too close to rank with confidence.", "The gap depends on the order: in r²SCAN+rVV10 and on the same k-points, another state, with opposed spins and no net moment, has a gap of 0.20 eV.", "The ground state's Fermi level lies about 0.2 eV below a gap of about 1.4 eV, with 1 hole between them for every 15 atoms."]}, "run_times": {"this_property": ["r²SCAN+rVV10 single point, 8 runs (15 atoms, spin-polarised): from 22 s (110 k-points, cell with vacuum) to 97 s (880 k-points) on 16 vCPUs, summing to 7.9 min.", "r²SCAN+rVV10 relaxation in a fixed cell, 5 runs (15 atoms, 110 k-points, spin-polarised, cell with vacuum): from 44 s to 71 s (both of those: 5 steps) on 16 vCPUs (Intel Xeon), summing to 5.0 min.", "r²SCAN+rVV10 single point with band energies, 2 runs (15 atoms, 110 k-points, spin-polarised, cell with vacuum): 72 s (bands at 304 k-points) and 2.0 min (bands at 114 k-points) on 16 vCPUs (Intel Xeon).", "Together these used 4.3 vCPU-hours."]}}